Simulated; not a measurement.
{"formula": "C9H11ClFNPd", "space_group": "P-1", "property": "band gap", "method": {"name": "HSE06, without phonons or spin–orbit coupling, but for the values that name the coupling", "program": "dft", "known_error": "In our tests on crystals of molecules or rare-gas atoms, HSE06's gap was 2 to 4.6 eV narrower than our G₀W₀'s and 3.8 narrower than one measured band gap, though 0.3 above one edge of absorption."}, "notes": ["If this gap lies between the filled and the empty d levels of Pd, excitations within that shell can absorb light far below it.", "HSE06's band edges were sought on its k-mesh, at points where the ground state's bands lie at or near their edges, and where its own levels pointed to a narrower gap. So a place that symmetry doesn't fix is usually taken from those bands, and is only rough.", "Coordinates of k are in the reciprocal axes of the conventional cell."], "structure": {"cell": {"a": 6.991, "b": 7.883, "c": 9.474, "alpha": 70.8, "beta": 72, "gamma": 80.54}, "sites": [["N", "2i", 0.2297, 0.3038, 0.3305], ["H", "2i", -0.0079, 0.3066, 0.5315], ["H", "2i", 0.043, 0.532, 0.6423], ["H", "2i", 0.0729, 0.7636, 0.6074], ["H", "2i", 0.1528, 0.2836, 0.1362], ["H", "2i", 0.1593, 0.5646, 0.8906], ["H", "2i", 0.2148, 0.0269, 0.3678], ["H", "2i", 0.2486, 0.0674, 0.9348], ["H", "2i", 0.2707, 0.0812, 0.5182], ["H", "2i", 0.3598, 0.9051, 0.1735], ["H", "2i", 0.4127, 0.2881, 0.1134], ["H", "2i", 0.4585, 0.0935, 0.3397], ["Pd", "2i", 0.384, 0.487, 0.3622], ["C", "2i", 0.0126, 0.3306, 0.4078], ["C", "2i", 0.1975, 0.8231, 0.9047], ["C", "2i", 0.1991, 0.637, 0.9559], ["C", "2i", 0.2519, 0.9218, 0.9809], ["C", "2i", 0.2559, 0.547, 0.0917], ["C", "2i", 0.2633, 0.3474, 0.1593], ["C", "2i", 0.2983, 0.1144, 0.3932], ["C", "2i", 0.3127, 0.8291, 0.1149], ["C", "2i", 0.3158, 0.6418, 0.1716], ["Cl", "2i", 0.4444, 0.2979, 0.6125], ["F", "2i", 0.1391, 0.9125, 0.7738]], "relaxed_in": "r²SCAN+rVV10", "starting_structure": "a measured one from the Crystallography Open Database"}, "values": {"band_gap_eV": 4.19, "gap_type": "indirect", "valence_top_at": "zone-boundary point k = (0.5, 0.5, 0)", "conduction_bottom_at": "zone-boundary point k = (0, 0, 0.5)", "least_direct_gap_eV": 4.23, "least_direct_gap_at": "near k = (0.24, 0.16, −0.09)", "band_gap_with_spin_orbit_eV": 4.14}, "ground_state": {"method": "r²SCAN+rVV10", "program": "dft", "energy_above_hull_meV_per_atom": 219, "band_gap_eV": 3.01, "magnetic_order": "none"}, "notes_on_the_results": {"notes": ["The gap with spin–orbit coupling is HSE06's, less the 0.05 eV that the coupling takes from the gap in r²SCAN on this structure."]}, "run_times": {"this_property": ["HSE06 single point with band energies (48 atoms, 12 k-points, bands at 8 k-points): 41 s on 16 vCPUs (Intel Xeon).", "r²SCAN single point, 2 runs (48 atoms): 6 s (24 k-points) and 15 s (96 k-points) on 16 vCPUs (AMD EPYC).", "r²SCAN single point with band energies, 3 runs (48 atoms, 24 k-points): from 9 s (bands at 17 k-points) to 77 s (bands at 108 k-points) on 16 vCPUs, summing to 1.8 min.", "r²SCAN+SOC single point with band energies (48 atoms, 24 k-points, with a search for the band edges over many further k-points): 19 s on 16 vCPUs (AMD EPYC).", "Together these used 50 vCPU-minutes.", "Of these, the runs added for a study of the band edges with spin–orbit coupling (methods run: r²SCAN, r²SCAN+SOC) used 39 vCPU-minutes.", "A calculation may also rest on runs that weren't added for it."]}}